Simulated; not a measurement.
{"formula": "MoO3", "space_group": "Pna2_1", "property": "spin–orbit splittings at the band edges", "method": {"name": "r²SCAN with spin–orbit coupling", "program": "dft", "known_error": "In our tests on 11 semiconductors with no atom heavier than tellurium, r²SCAN's split-off energies were typically 5% under the measured ones (in Carrier and Wei, arXiv:cond-mat/0403409), while its gaps are usually too narrow, and its spin splittings have had only one test against measurement (Sakano et al., arXiv:1205.3005)."}, "notes": ["The bands, and so the gap, were made self-consistent with spin–orbit coupling, with no atom moved.", "Coordinates of k are in the reciprocal axes of the conventional cell.", "The remaining notes are on the crystal's structure and ground state.", "The gap in r²SCAN is typically 20 to 30% too narrow, by our tests."], "structure": {"cell": {"a": 5.587, "b": 5.423, "c": 7.164}, "sites": [["Mo", "4a", 0.0834, 0.006, 0], ["O", "4a", 0.0083, 0.9309, 0.2479], ["O", "4a", 0.1987, 0.2867, 0.4594], ["O", "4a", 0.2512, 0.7711, 0.5362]], "relaxed_in": "r²SCAN", "starting_structure": "a calculated one from the Alexandria database"}, "values": {"r²SCAN_gap_without_the_coupling_eV": 2.19, "r²SCAN_gap_with_the_coupling_eV": 2.18, "valence_top_at": "Γ", "conduction_bottom_at": "near k = (0.5, 0.5, 0.09)", "valence_spin_splitting_meV": 0, "valence_spin_splitting_coefficient_α_eV_Å": "under 0.05", "conduction_spin_splitting_meV": 0}, "measured": ["Measured on MoO3 (α, orthorhombic): band gap 3.0 eV (bulk, approximate value).", "Measured on MoO3 (Pnma): band gap 2.8 eV (powder, diffuse reflectance).", "Measured on MoO3 (Pnma): optical gap 3.05 eV (approximate)."], "ground_state": {"method": "r²SCAN", "program": "dft", "energy_above_hull_meV_per_atom": 0, "magnetic_order": "none"}, "notes_on_the_results": {"notes": ["Without the coupling, neither edge is a threefold level that lies clear of the other bands, so no split-off energy is given.", "Spins at the valence edge: the band's two branches lie within 1 meV of each other. Near Γ they have no splitting that is linear in k, or one with a coefficient under 0.05 eV Å.", "Spins at the conduction edge: the band's two branches lie within 1 meV of each other. The edge lies 0.082 Å⁻¹ from the zone-boundary point k = (0.5, 0.5, 0), where time reversal makes them meet, and 82 meV lower than the band there. That is more than the splitting, so the edge has been moved by something else, and no linear coefficient describes it."]}, "run_times": {"this_property": ["r²SCAN+SOC single point with band energies (16 atoms, 48 k-points, with a search for the band edges over many further k-points): 37 s on 16 vCPUs (AMD EPYC)."]}}